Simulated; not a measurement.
{"formula": "Pd4Zn3In", "space_group": "R-3m", "property": "Bader charges", "method": {"name": "r²SCAN, with Bader's analysis of the density", "program": "our DFT code", "known_error": "In our tests on over 100 crystals, our DFT code's and VASP's mean charges of an element differed by 0.01 e in the median, and by about 0.3 e at most, in perchlorates, where our DFT code's match a calculation with all the electrons."}, "notes": ["Sites are numbered by element in the order of the structure's list, and are given only where an element's atoms differ by 0.05 e or more.", "A Bader charge is not an oxidation state: in a salt it's usually smaller, and in an alloy it also counts how the atoms share the space.", "Our own script averages the atoms' charges, and gives any maximum of the density on a bond between two like atoms of a non-metal or metalloid to those atoms.", "Electrons between the atoms, as in an electride, count as an atom's unless the density has a maximum there."], "structure": {"cell": {"a": 4.361, "c": 21.67}, "sites": [["Pd", "6c", 0, 0, 0.1191], ["Pd", "6c", 0, 0, 0.3725], ["Zn", "3a", 0, 0, 0], ["Zn", "6c", 0, 0, 0.2518], ["In", "3b", 0, 0, 0.5]], "relaxed_in": "r²SCAN", "starting_structure": "a calculated one from the Alexandria database"}, "values": {"mean_charges_e": {"Pd": -0.52, "Zn": 0.47, "In": 0.68}, "charges_of_unlike_sites_e": {"Pd1": -0.56, "Pd2": -0.48}, "mean_basin_volumes_Å3": {"Pd": 17.3, "Zn": 11.6, "In": 15.1}}, "ground_state": {"method": "r²SCAN", "program": "our DFT code", "energy_above_hull_meV_per_atom": 32, "magnetic_order": "none"}, "run_times": {"this_property": ["Our DFT code, r²SCAN single point with Bader charges (8 atoms, 864 k-points): 31 s on 4 vCPUs (AMD EPYC)."]}}